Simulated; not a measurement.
{"formula": "NiPtRhO6", "space_group": "P-31c", "property": "Bader charges", "method": {"name": "r²SCAN+U (U = 2.4 eV on Ni), with Bader's analysis of the density", "program": "our DFT code", "known_error": "In our tests on over 100 crystals, our DFT code's and VASP's mean charges of an element differed by 0.01 e in the median, and by about 0.3 e at most, in perchlorates, where our DFT code's match a calculation with all the electrons."}, "notes": ["A Bader charge is not an oxidation state: in a salt it's usually smaller, and in an alloy it also counts how the atoms share the space.", "Our own script averages the atoms' charges, and gives any maximum of the density on a bond between two like atoms of a non-metal or metalloid to those atoms.", "Electrons between the atoms, as in an electride, count as an atom's unless the density has a maximum there.", "The values leave out spin–orbit coupling.", "The remaining notes are on the crystal's structure and ground state.", "The magnetic orders were compared without spin–orbit coupling, which is strong on Rh, and can change which is lowest.", "r²SCAN+U can choose the wrong magnetic order, or give one to a crystal that really has none."], "caution": "The crystal's structure or ground state is in some doubt; see the notes after the results.", "values": {"mean_charges_e": {"Ni": 1.44, "Pt": 1.8, "Rh": 1.79, "O": -0.84}, "mean_basin_volumes_Å3": {"Ni": 9.0, "Pt": 11.6, "Rh": 10.1, "O": 10.7}}, "structure": {"cell": {"a": 5.066, "c": 8.521}, "sites": [["Ni", "2b", 0, 0, 0], ["Pt", "2c", "1/3", "2/3", 0.25], ["Rh", "2d", "2/3", "1/3", 0.25], ["O", "12i", 0.0035, 0.3503, 0.6255]], "relaxed_in": "r²SCAN+U (U = 2.4 eV on Ni)", "starting_structure": "a calculated one from the Alexandria database"}, "ground_state": {"method": "r²SCAN+U", "program": "our DFT code", "energy_above_hull_meV_per_atom": 100, "magnetic_order": "ferrimagnetic", "kind_of_order_is_decided_in_this_method": false}, "notes_on_the_results": {"notes": ["The remaining notes are on the crystal's structure and ground state.", "The magnetic order is undecided, since the lowest states are too close to rank with confidence.", "The Ni and Rh ions lie on a symmetry axis and, by a rough count from the net moment, may have their d level partly filled, and no run started from a Jahn–Teller distortion that alternates from ion to ion. So r²SCAN+U could have missed a gap that needs such a distortion, or an order of the orbitals or charges.", "The crystal comes out as a metal with its U, which suits insulators: a U favours moments, and an order of charges or orbitals that would open a gap can be missed."]}, "run_times": {"this_property": ["Our DFT code, r²SCAN+U single point with Bader charges (18 atoms, 600 k-points, spin-polarised): 21 s on 16 vCPUs (AMD EPYC)."]}}